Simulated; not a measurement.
{"formula": "Ag9AlS6", "space_group": "P1", "property": "band gap", "method": {"name": "HSE06, without phonons or spin–orbit coupling, but for the values that name the coupling", "program": "dft", "known_error": "In our tests on 80 compounds of Cu or Ag, HSE06 missed the measured gap by 0.35 eV on average, and was usually too narrow."}, "notes": ["HSE06's band edges were sought on its k-mesh, at points where the ground state's bands lie at or near their edges, and where its own levels pointed to a narrower gap. So a place that symmetry doesn't fix is usually taken from those bands, and is only rough.", "Coordinates of k are in the reciprocal axes of the conventional cell."], "values": {"band_gap_eV": 0.99, "gap_type": "indirect, but nearly direct", "valence_top_at": "near k = (0.03, 0.03, −0.03)", "conduction_bottom_at": "Γ", "least_direct_gap_eV": 1.01, "least_direct_gap_at": "Γ", "band_gap_with_spin_orbit_eV": 0.96}, "structure": {"cell": {"a": 7.56, "b": 7.598, "c": 7.664, "alpha": 90.14, "beta": 119.59, "gamma": 119.65}, "sites": [["Ag", "1a", 0, 0, 0], ["Ag", "1a", 0.0237, 0.8028, 0.3918], ["Ag", "1a", 0.2794, 0.2577, 0.4509], ["Ag", "1a", 0.3288, 0.0399, 0.8709], ["Ag", "1a", 0.4788, 0.4984, 1.0019], ["Ag", "1a", 0.5169, 0.0165, 0.4621], ["Ag", "1a", 0.6052, 0.6569, 0.4301], ["Ag", "1a", 0.6902, 0.9616, 0.1507], ["Ag", "1a", 0.9335, 0.3854, 0.4745], ["Al", "1a", 0.9464, 0.496, 0.9588], ["S", "1a", 0.1761, 0.6103, 0.3173], ["S", "1a", 0.205, 0.6384, 0.8561], ["S", "1a", 0.4655, 0.2683, 0.2385], ["S", "1a", 0.6897, 0.6007, 0.8124], ["S", "1a", 0.7141, 0.1358, 0.8585], ["S", "1a", 0.9709, 0.0462, 0.5458]], "relaxed_in": "r²SCAN", "starting_structure": "a calculated one from the Alexandria database"}, "ground_state": {"method": "r²SCAN", "program": "dft", "energy_above_hull_meV_per_atom": 1, "band_gap_eV": 0.47, "magnetic_order": "none"}, "notes_on_the_results": {"notes": ["At their nearest, the two edges' k-points lie 0.06 Å⁻¹ apart.", "The gap with spin–orbit coupling is HSE06's, less the 0.03 eV that the coupling takes from the gap in r²SCAN on this structure."]}, "run_times": {"this_property": ["HSE06 single point with band energies (16 atoms, 60 k-points, bands at 7 k-points): 79 s on 32 vCPUs (AMD EPYC).", "HSE06 single point (16 atoms, 60 k-points): 3.9 min on 32 vCPUs (AMD EPYC).", "r²SCAN+SOC single point with band energies (16 atoms, 48 k-points, with a search for the band edges over many further k-points): 2.3 min on 16 vCPUs (AMD EPYC).", "Together these used 3.4 vCPU-hours.", "Of these, the runs added for a study of the band edges with spin–orbit coupling (methods run: r²SCAN+SOC) used 37 vCPU-minutes.", "A calculation may also rest on runs that weren't added for it."]}}